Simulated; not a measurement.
{"formula": "CrSnTe3", "space_group": "P2_1/m", "property": "magnetic moments under pressure", "method": {"name": "r²SCAN+rVV10, from cells of slightly less and more volume with the shape and atoms relaxed, at 0 K", "program": "dft", "known_error": "In our tests of r²SCAN on three strongly magnetic metals, the net moment's fall with pressure was within 12% of the measured one in two of them, but three times too small in YFe₂, and in 29 crystals whose d ln m/d ln V was 1 or more, another meta-GGA found no magnetic order in half, and typically differed by a factor of two in the rest."}, "notes": ["Its molecules, chains or layers are only weakly bound to one another, so the modulus, and any slope per GPa, is rough.", "The values leave out spin–orbit coupling.", "The remaining notes are on the crystal's structure and ground state.", "r²SCAN+rVV10 can give a metal moments that are too large, or that the real one lacks, and can choose the wrong order."], "caution": "The crystal's structure or ground state is in some doubt; see the notes after the results.", "values": {"log_moment_slope_with_log_volume": 0.33, "hydrostatic_bulk_modulus_GPa": 31.1}, "structure": {"cell": {"a": 7.201, "b": 4.07, "c": 9.908, "beta": 90.14}, "sites": [["Cr", "2e", 0.0761, 0.25, 0.3258], ["Sn", "2e", 0.4242, 0.25, 0.6982], ["Te", "2e", 0.067, 0.25, 0.8278], ["Te", "2e", 0.3777, 0.25, 0.1554], ["Te", "2e", 0.7842, 0.25, 0.5098]], "relaxed_in": "r²SCAN+rVV10", "starting_structure": "a calculated one from the Alexandria database"}, "ground_state": {"method": "r²SCAN+rVV10", "program": "dft", "energy_above_hull_meV_per_atom": 24, "magnetic_order": "ferromagnetic", "kind_of_order_is_decided_in_this_method": false}, "notes_on_the_results": {"notes": ["With 2% less and more volume (steps of 0.02 in ln V), and the shape and atoms relaxed, in the same magnetic order, the pressure changes by +0.69 and −0.56 GPa, which is a bulk modulus of 31.1 GPa. Each 1% of volume changes a by 0.17%, b by 0.20% and c by 0.63%, and the angles too.", "The integral of the spin density's size, which is 0.82 μB per atom, changes by −0.72% when squeezed and by +0.60% when stretched, so d ln m/d ln V is 0.33. The net moment changes by −0.010 and +0.010 μB per formula unit.", "The remaining notes are on the crystal's structure and ground state.", "The magnetic order is undecided, since the lowest states are too close to rank with confidence."]}, "run_times": {"this_property": ["r²SCAN+rVV10 relaxation in a fixed cell, 9 runs (10 atoms, 288 k-points, spin-polarised): from 65 s (3 steps) to 2.1 min (5 steps) on 16 vCPUs (Intel Xeon), summing to 15 min."]}}